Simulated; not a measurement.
{"material": "HfO2 with Al on 9.38% of the cation sites and P on 9.38% of the cation sites, stress-free", "wanted": "its permittivity, stiffness and piezoelectric constants", "series": ["Fluorite oxides with 3 Al on cation sites and 3 P on cation sites, in a cell of 32 formula units, stress-free: the host changes", "HfO2 with n Al on cation sites and n P on cation sites, in a cell of 32 formula units, stress-free: the number n changes", "HfO2 with 3 X on cation sites and 3 P on cation sites, in a cell of 32 formula units, stress-free: the element X changes"], "method": "Plane-wave PAW DFT in our DFT code, at 0 K, in a neutral periodic cell of 32 formula units, Hf26Al3P3O64, with a smooth cutoff centred at 570 eV (510 in HSE06). Structures were searched with the learned potential PET-MAD, and relaxed on the forces of r²SCAN+rVV10. The cations are in one fixed quasi-random arrangement. The search for the tetragonal phase leans against forms in which Hf and Zr lose their eighth bond, so such a form can lie lower. The cell's edges are relaxed and its angles held, but for the monoclinic one. Values in r²SCAN, PBEsol, LDA and HSE06 are each relaxed again in that functional, on its own lattice. Gaps are between the last filled and the first empty level on four k-points that include Γ, after a search for lower electronic states. Optical permittivities and Born charges are by perturbation theory, on k-points that our DFT code refines. The ions' harmonic response, the stiffness and the Berry phases are by finite differences on the k-point (¼, ¼, ¼), and in HSE06 on those four points.", "definitions": "Permittivities are relative and at fixed strain, stiffnesses are at fixed field, and piezoelectric constants are the proper ones. All are those of one domain, with no part from moving walls, hopping defects or a change of phase. Axes 1, 2 and 3 are x, y and z, which lie along or near each cell's a, b and c. In the polar phase a is the long axis, and c points along the polarisation as counted from the fluorite structure. The tetragonal phase has a cell like the fluorite's, and its fourfold axis is that of its largest shift, which is usually a. d33f is along c, with the plane across it clamped. A mean is a third of the trace. The effective polar frequency is that at which one vibration with all the Born charges' strength would give the ions' part of the permittivity. The shifts are means along axis 3, for a field or a strain along it, and linearity is tested only there. Coordinations are Hoppe's effective ones.", "known_errors": ["Mean errors of r²SCAN+rVV10 against measurements at room temperature, with marks that were set beforehand: monoclinic and polar fluorites' static permittivity, 17% on 4 values (mark 25%); bulk yttria-stabilised zirconia's static permittivity, 21% on 4 values (mark 20%) and 44% on 1 change with doping, which misses; doped tetragonal and cubic films' static permittivity, 41% on 6 values (mark 25%), which misses; yttria-stabilised zirconia's optical permittivity, 9% on 1 value (mark 10%).", "For HfO2 and its alloys alone, the sizes were off by these amounts: static permittivity −31 to +145% (8 values).", "For ZrO2 and its alloys alone, the sizes were off by these amounts: static permittivity −11 to +27% (6 values); optical permittivity +9% (1 value).", "Laboratories differ by up to about half on these permittivities. Stiffnesses, piezoelectric constants, strained films and uncompensated vacancies weren't checked against measurements.", "Against denser k-meshes, in one or two doped cells, the semilocal permittivities, stiffnesses and e33 moved by 0.2% at most, and the shears' e by under 2%, but the one k-point splits tetragonal HfO2's two equal principal values by up to 6%.", "In 16 polar cells VASP, along our DFT code's patterns of shifts, differed on average by 2.9% in the ions' part of ε33, 3.7% in e33 and 0.6% in C33.", "In 3 doped hafnias, the standard deviation between two or three quasi-random arrangements was 0 to 2% in the monoclinic phase's mean static permittivity, 1 to 5% in the polar one's, 18 to 39% in the tetragonal one's and 7 to 43% in e33.", "In 5 doped zirconias, the standard deviation between two or three quasi-random arrangements was 0 to 1% in the monoclinic phase's mean static permittivity, 1 to 10% in the polar one's, 2 to 7% in the tetragonal one's and 3 to 32% in e33."], "doubts": ["Some of these results are doubtful; see the notes after them."], "phases": {"polar orthorhombic (Pca2₁)": {"not_found": "It distorted past our own limits for counting it as that phase, or changed its variant. It ended 0.39 Å rms from the pure polar phase, with 8 atoms over 0.7 Å from its sites, and 46% of the way to the Pbcn phase."}, "tetragonal (P4₂/nmc)": {"mean_static_permittivity": {"r²SCAN+rVV10": 30.6, "PBEsol": 26.2}, "static_permittivity's_principal_values": {"r²SCAN+rVV10": [22.2, 24.5, 45.0], "PBEsol": [22.0, 25.3, 31.3]}, "mean_optical_permittivity": {"r²SCAN+rVV10": 4.43, "PBEsol": 4.79}, "gap_eV": {"r²SCAN+rVV10": 4.7, "PBEsol": 4.11}, "lattice_constants_A": {"r²SCAN+rVV10": [5.142, 5.042, 5.014], "PBEsol": [5.137, 5.051, 5.022]}, "share_of_Hf_and_Zr_with_eight_bonds_of_those_that_vacancies_allow": {"r²SCAN+rVV10": 0.62, "PBEsol": 0.5}, "no_value": {"r²SCAN+rVV10": "It's unstable against some strain, so nothing that rests on its stiffness is given.", "r²SCAN": "It distorted past our own limits for counting it as that phase. It ended 0.47 Å rms from the pure tetragonal phase, with 11 atoms over 0.7 Å from its sites, and 20% of the way to the polar phase.", "LDA": "It distorted past our own limits for counting it as that phase. It ended 0.48 Å rms from the pure tetragonal phase, with 12 atoms over 0.7 Å from its sites, and 24% of the way to the polar phase.", "HSE06": "It distorted past our own limits for counting it as that phase. It ended 0.47 Å rms from the pure tetragonal phase, with 13 atoms over 0.7 Å from its sites, and 20% of the way to the polar phase."}, "what_explains_them_in_r²SCAN+rVV10": {"volume_per_cation_site_A3": 32.5, "density_g_per_cm3": 9.322, "by_element": {"Al": {"coordination": 4.3, "bond_A": 1.848, "bader_charge_e": 2.59, "mean_born_charge_e": 3.25, "shift_against_O_pm_per_MV_per_cm": 0.4}, "Hf": {"coordination": 6.4, "bond_A": 2.123, "bader_charge_e": 2.73, "mean_born_charge_e": 5.14, "shift_against_O_pm_per_MV_per_cm": 0.43}, "P": {"coordination": 4.0, "bond_A": 1.554, "bader_charge_e": 3.88, "mean_born_charge_e": 4.03, "shift_against_O_pm_per_MV_per_cm": 2.4}, "O": {"coordination": 2.7, "bond_A": 1.977, "bader_charge_e": -1.41, "mean_born_charge_e": -2.43}}, "largest_shear_stress_that_the_held_shape_leaves_GPa": 1.6, "anions'_mean_tetragonal_shift_along_a_b_c_A": [0.29, 0.14, 0.12], "effective_polar_frequency_per_cm": 241, "ions'_part_of_the_permittivity_33": {"linear": 38.6, "between fields of ±1 MV/cm": 12.1}}}, "monoclinic (P2₁/c)": {"mean_static_permittivity": {"r²SCAN+rVV10": 16.8, "r²SCAN": 17.4, "PBEsol": 17.6, "LDA": 16.5, "HSE06": 17.2}, "static_permittivity's_principal_values": {"r²SCAN+rVV10": [14.2, 16.0, 20.3], "r²SCAN": [14.5, 16.5, 21.2], "PBEsol": [14.9, 16.8, 21.0], "LDA": [14.2, 16.0, 19.2], "HSE06": [14.2, 16.3, 21.0]}, "mean_optical_permittivity": {"r²SCAN+rVV10": 4.26, "r²SCAN": 4.23, "PBEsol": 4.61, "LDA": 4.63, "HSE06": 3.99}, "Hill_bulk_and_shear_moduli_GPa": {"r²SCAN+rVV10": [188, 83]}, "gap_eV": {"r²SCAN+rVV10": 4.43, "r²SCAN": 4.46, "PBEsol": 3.85, "LDA": 3.79, "HSE06": 5.63}, "lattice_constants_A": {"r²SCAN+rVV10": [5.326, 5.158, 5.043], "r²SCAN": [5.345, 5.174, 5.056], "PBEsol": [5.323, 5.158, 5.057], "LDA": [5.269, 5.108, 5.018], "HSE06": [5.349, 5.184, 5.06]}, "what_explains_them_in_r²SCAN+rVV10": {"angles_deg": [90.0, 90.0, 101.1], "volume_per_cation_site_A3": 33.99, "density_g_per_cm3": 8.913, "by_element": {"Al": {"coordination": 5.2, "bond_A": 1.919, "bader_charge_e": 2.6, "mean_born_charge_e": 3.31, "shift_against_O_pm_per_MV_per_cm": 0.62}, "Hf": {"coordination": 6.3, "bond_A": 2.107, "bader_charge_e": 2.72, "mean_born_charge_e": 5.06, "shift_against_O_pm_per_MV_per_cm": 0.55}, "P": {"coordination": 4.0, "bond_A": 1.55, "bader_charge_e": 3.87, "mean_born_charge_e": 4.07, "shift_against_O_pm_per_MV_per_cm": 0.12}, "O": {"coordination": 2.7, "bond_A": 1.979, "bader_charge_e": -1.41, "mean_born_charge_e": -2.4}}, "largest_shear_stress_that_the_held_shape_leaves_GPa": 4.5, "effective_polar_frequency_per_cm": 344, "ions'_part_of_the_permittivity_33": {"linear": 12.7, "between fields of ±1 MV/cm": 12.7}}}}, "changes": {"from": "HfO2, stress-free", "the tetragonal phase's mean static permittivity": {"r²SCAN+rVV10": -49.0, "PBEsol": -59.2, "methods_agree_on_the_sign": "yes"}, "the monoclinic phase's mean static permittivity": {"r²SCAN+rVV10": -0.5, "r²SCAN": -0.2, "PBEsol": -0.6, "LDA": -1.0, "HSE06": 0.2, "methods_agree_on_the_sign": "too close to tell"}}, "r²SCAN+rVV10_structure_of_the_tetragonal_phase": {"cell_A": [[10.284, 0.0, 0.0], [0.0, 10.084, 0.0], [0.0, 0.0, 10.029]], "fractional_positions": {"Al": "0.9887 0.0092 0.0136; 0.5126 0.2476 0.2517; 0.5029 0.4528 0.4895", "Hf": "0.0006 0.0209 0.4820; 0.0029 0.2595 0.2410; 0.9943 0.2532 0.7543; 0.9945 0.5231 0.0090; 0.0014 0.5083 0.4985; 0.0027 0.7893 0.2395; 0.0015 0.7641 0.7509; 0.2687 0.0032 0.2290; 0.2316 0.0239 0.7694; 0.2436 0.2585 0.0038; 0.2604 0.2540 0.5016; 0.2473 0.5026 0.7440; 0.2716 0.7384 0.9867; 0.2198 0.7630 0.4863; 0.5143 0.0030 0.0091; 0.4937 0.0123 0.4927; 0.5112 0.2668 0.7453; 0.5060 0.4964 0.0057; 0.5050 0.7235 0.2751; 0.7362 0.9835 0.2679; 0.7469 0.0088 0.7553; 0.7436 0.2505 0.0032; 0.7663 0.2541 0.5035; 0.7610 0.5148 0.7729; 0.7643 0.7703 0.0016; 0.7282 0.7248 0.5277", "P": "0.2443 0.5111 0.2388; 0.4317 0.8066 0.6963; 0.7452 0.4884 0.2704", "O": "0.1598 0.1455 0.1524; 0.1028 0.1692 0.3949; 0.1341 0.1338 0.6378; 0.0897 0.1127 0.8962; 0.0842 0.3684 0.0890; 0.1567 0.4221 0.3287; 0.1174 0.3791 0.5995; 0.1550 0.3531 0.8437; 0.1666 0.6129 0.1463; 0.0709 0.6654 0.3891; 0.1428 0.6296 0.6271; 0.1140 0.6203 0.8850; 0.1111 0.8897 0.0984; 0.1386 0.9058 0.3555; 0.0833 0.8750 0.5973; 0.1723 0.8494 0.8385; 0.4147 0.1363 0.1518; 0.3366 0.0918 0.4014; 0.3854 0.1508 0.6376; 0.3433 0.0951 0.9107; 0.3244 0.4204 0.1431; 0.4226 0.3346 0.3817; 0.3732 0.4132 0.6151; 0.3992 0.3473 0.8929; 0.4252 0.6543 0.1065; 0.3223 0.5985 0.3379; 0.3811 0.6778 0.6387; 0.3578 0.5878 0.8853; 0.3626 0.8914 0.0933; 0.3827 0.8491 0.3743; 0.3344 0.9069 0.6227; 0.4203 0.8346 0.8454; 0.6676 0.0924 0.1072; 0.5967 0.1250 0.3565; 0.6408 0.1083 0.6107; 0.5933 0.1339 0.8696; 0.5804 0.3347 0.1101; 0.6729 0.3791 0.3506; 0.6125 0.3608 0.5938; 0.6433 0.3796 0.8625; 0.6481 0.5747 0.1941; 0.5581 0.6124 0.4346; 0.6462 0.6235 0.6681; 0.6494 0.6154 0.9405; 0.6192 0.8439 0.1468; 0.6321 0.8687 0.4018; 0.5606 0.8607 0.6407; 0.6592 0.8997 0.8976; 0.9109 0.1600 0.0919; 0.8563 0.1224 0.3552; 0.8910 0.1245 0.6127; 0.8375 0.1570 0.8479; 0.8353 0.4126 0.1682; 0.9202 0.3533 0.4052; 0.8588 0.3740 0.6480; 0.8943 0.3906 0.9018; 0.9060 0.6612 0.1212; 0.8164 0.5824 0.3711; 0.8937 0.6270 0.6167; 0.8740 0.6507 0.8689; 0.8683 0.9114 0.1301; 0.8843 0.8704 0.3816; 0.8240 0.8601 0.6473; 0.9155 0.9017 0.8840"}}, "notes_on_the_results": {"doubts": ["In every method the tetragonal cell has distorted with the cell's own period, and only 50 to 62% of the Hf and Zr that could have eight bonds keep them. That can halve its permittivity.", "In r²SCAN+rVV10 the tetragonal cell would deform if it were wholly free, so its permittivity is only that of a held cell. The other methods weren't tested for that.", "The tetragonal phase's ions don't respond linearly to fields of ±1 MV/cm in r²SCAN+rVV10, so its linear values may hold only for much smaller ones."]}, "run_times": ["one phase's search with PET-MAD, and its r²SCAN+rVV10 relaxations in our DFT code, 6 runs (96 atoms): 305 to 971 s each on 8 vCPUs (AMD EPYC, Intel Xeon).", "r²SCAN+rVV10 relaxations and responses to fields and strains, for 2 phases, in our DFT code (96 atoms): 2,514 s on 16 vCPUs (AMD EPYC).", "the phases relaxed again in r²SCAN, in our DFT code, with steps from PET-MAD (96 atoms): 206 s on 8 vCPUs (Intel Xeon).", "r²SCAN relaxations and responses to fields and strains, for 1 phase, in our DFT code (96 atoms): 754 s on 16 vCPUs (AMD EPYC).", "the phases relaxed again in PBEsol, in our DFT code, with steps from PET-MAD (96 atoms): 211 s on 8 vCPUs (Intel Xeon).", "PBEsol relaxations and responses to fields and strains, for 2 phases, in our DFT code (96 atoms): 1,104 s on 16 vCPUs (Intel Xeon).", "the phases relaxed again in LDA, in our DFT code, with steps from PET-MAD (96 atoms): 437 s on 8 vCPUs (Intel Xeon).", "LDA relaxations and responses to fields and strains, for 1 phase, in our DFT code (96 atoms): 299 s on 16 vCPUs (AMD EPYC).", "HSE06 relaxations and responses to fields and strains, for 2 phases, in our DFT code (96 atoms): 227 s on one H100."]}